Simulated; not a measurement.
{"series": "Loss of L from ZnCl2L as a neutral molecule, in the gas", "what_changes": "the ligand L", "about": "These values are gathered from the members' own records, and the series may have further members that aren't given here. A pair of members is compared in the methods that have both. The methods disagree on it if two put it in opposite orders, each by more than any stated margin, and it's otherwise too close to tell if one is within that margin. Signs are counted likewise. A percentage is null where the mean size is within the margin. Agreement between methods doesn't show that they're right.", "quantities": [{"quantity": "the reaction's enthalpy at 298 K, in kJ/mol", "methods_and_checks": ["Single points, in Gaussian bases, on PBE0-D3(BJ) structures, with shared vibrational and spin–orbit terms. CCSD(T) is in a triple-zeta basis, with MP2's correction to quadruple zeta. A member may never have been made. The check that follows covers only the members that are marked as within it. On 25 measured binding enthalpies of neutral ligands (mostly CO on transition metals, and amines and ethers on group 13), ωB97M-V is off by a mean of 13 kJ/mol (12%), and misses the marks that were set beforehand."], "members": [{"member": "ZnCl2(C2H4) (L = C2H4, ethylene)", "note": "In the lowest form found, C2H4 is only loosely held, over 1.3 times the sum of the covalent radii from the centre.", "ωB97M-V": 30.2, "PBE0-D3(BJ)": 32.2, "r²SCAN-D4": 34.0, "ωB97M(2)": 30.5, "CCSD(T)": 35.3}, {"member": "ZnCl2(CO) (L = CO, carbonyl)", "ωB97M-V": 13.6, "PBE0-D3(BJ)": 16.9, "r²SCAN-D4": 17.9, "ωB97M(2)": 15.3, "CCSD(T)": 17.5}, {"member": "ZnCl2(PH3) (L = PH3, phosphine)", "ωB97M-V": 35.9, "PBE0-D3(BJ)": 43.5, "r²SCAN-D4": 43.9, "ωB97M(2)": 37.9, "CCSD(T)": 38.2}, {"member": "ZnCl2(PMe3) (L = PMe3, trimethylphosphine)", "ωB97M-V": 94.0, "PBE0-D3(BJ)": 104.9, "r²SCAN-D4": 105.7, "ωB97M(2)": 97.1, "CCSD(T)": 97.9}, {"member": "ZnCl2(AsH3) (L = AsH3, arsine)", "ωB97M-V": 26.1, "PBE0-D3(BJ)": 32.3, "r²SCAN-D4": 30.8, "ωB97M(2)": 29.5, "CCSD(T)": 28.6}, {"member": "ZnCl2(NH3) (L = NH3, ammine)", "ωB97M-V": 82.5, "PBE0-D3(BJ)": 84.4, "r²SCAN-D4": 86.9, "ωB97M(2)": 84.2, "CCSD(T)": 86.6}, {"member": "ZnCl2(NH2Me) (L = NH2Me, methylamine)", "ωB97M-V": 94.1, "PBE0-D3(BJ)": 95.4, "r²SCAN-D4": 98.3, "ωB97M(2)": 97.2, "CCSD(T)": 101.9}, {"member": "ZnCl2(NHMe2) (L = NHMe2, dimethylamine)", "ωB97M-V": 100.5, "PBE0-D3(BJ)": 100.6, "r²SCAN-D4": 104.1, "ωB97M(2)": 105.4, "CCSD(T)": 113.3}, {"member": "ZnCl2(NMe3) (L = NMe3, trimethylamine)", "ωB97M-V": 101.1, "PBE0-D3(BJ)": 99.0, "r²SCAN-D4": 102.7, "ωB97M(2)": 107.0, "CCSD(T)": 116.5}, {"member": "ZnCl2(py) (L = py, pyridine)", "ωB97M-V": 105.4, "PBE0-D3(BJ)": 106.4, "r²SCAN-D4": 108.6, "ωB97M(2)": 109.8, "CCSD(T)": 113.5}, {"member": "ZnCl2(NCMe) (L = NCMe, acetonitrile)", "ωB97M-V": 56.5, "PBE0-D3(BJ)": 57.6, "r²SCAN-D4": 60.7, "ωB97M(2)": 58.7, "CCSD(T)": 61.9}, {"member": "ZnCl2(OH2) (L = OH2, aqua)", "ωB97M-V": 54.4, "PBE0-D3(BJ)": 52.6, "r²SCAN-D4": 57.6, "ωB97M(2)": 54.3, "CCSD(T)": 57.4}, {"member": "ZnCl2(OMe2) (L = OMe2, dimethyl ether)", "ωB97M-V": 68.6, "PBE0-D3(BJ)": 65.1, "r²SCAN-D4": 68.6, "ωB97M(2)": 71.1, "CCSD(T)": 78.0}, {"member": "ZnCl2(thf) (L = thf, tetrahydrofuran)", "ωB97M-V": 74.5, "PBE0-D3(BJ)": 71.3, "r²SCAN-D4": 74.5, "ωB97M(2)": 77.7, "CCSD(T)": 87.2}, {"member": "ZnCl2(SMe2) (L = SMe2, dimethyl sulfide)", "ωB97M-V": 70.7, "PBE0-D3(BJ)": 76.2, "r²SCAN-D4": 78.4, "ωB97M(2)": 72.4, "CCSD(T)": 73.9}], "agreement": {"margin": 4.0, "all methods": {"on_each_member's_sign": {"agree": 15, "disagree": 0}, "on_each_pair's_order": {"agree": 91, "disagree": 4, "too_close_to_tell": 10}}, "PBE0-D3(BJ) against ωB97M-V": {"on_each_member's_sign": {"agree": 15, "disagree": 0}, "on_each_pair's_order": {"agree": 95, "disagree": 2, "too_close_to_tell": 8}, "mean_difference": 2.02, "mean_absolute_difference_as_percent_of_the_mean_size": 5.1, "mean_absolute_difference_in_changes_between_members_as_percent_of_their_mean_size": 13.4}, "r²SCAN-D4 against ωB97M-V": {"on_each_member's_sign": {"agree": 15, "disagree": 0}, "on_each_pair's_order": {"agree": 96, "disagree": 0, "too_close_to_tell": 9}, "mean_difference": 4.31, "mean_absolute_difference_as_percent_of_the_mean_size": 6.4, "mean_absolute_difference_in_changes_between_members_as_percent_of_their_mean_size": 9.3}, "ωB97M(2) against ωB97M-V": {"on_each_member's_sign": {"agree": 15, "disagree": 0}, "on_each_pair's_order": {"agree": 98, "disagree": 0, "too_close_to_tell": 7}, "mean_difference": 2.67, "mean_absolute_difference_as_percent_of_the_mean_size": 4.0, "mean_absolute_difference_in_changes_between_members_as_percent_of_their_mean_size": 5.3}, "CCSD(T) against ωB97M-V": {"on_each_member's_sign": {"agree": 15, "disagree": 0}, "on_each_pair's_order": {"agree": 96, "disagree": 0, "too_close_to_tell": 9}, "mean_difference": 6.64, "mean_absolute_difference_as_percent_of_the_mean_size": 9.9, "mean_absolute_difference_in_changes_between_members_as_percent_of_their_mean_size": 13.4}}}, {"quantity": "the length of the bond that breaks, in Å", "methods_and_checks": ["Relaxed in PBE0-D3(BJ), in the DFT code. On 33 measured gas-phase bond lengths, PBE0-D3(BJ) is off by a mean of 0.009 Å (0.5%), and passes the marks that were set beforehand."], "members": [{"member": "ZnCl2(CO) (L = CO, carbonyl)", "PBE0-D3(BJ)": 2.486}, {"member": "ZnCl2(PH3) (L = PH3, phosphine)", "PBE0-D3(BJ)": 2.514}, {"member": "ZnCl2(PMe3) (L = PMe3, trimethylphosphine)", "PBE0-D3(BJ)": 2.386}, {"member": "ZnCl2(AsH3) (L = AsH3, arsine)", "PBE0-D3(BJ)": 2.647}, {"member": "ZnCl2(NH3) (L = NH3, ammine)", "PBE0-D3(BJ)": 2.11}, {"member": "ZnCl2(NH2Me) (L = NH2Me, methylamine)", "PBE0-D3(BJ)": 2.1}, {"member": "ZnCl2(NHMe2) (L = NHMe2, dimethylamine)", "PBE0-D3(BJ)": 2.097}, {"member": "ZnCl2(NMe3) (L = NMe3, trimethylamine)", "PBE0-D3(BJ)": 2.111}, {"member": "ZnCl2(py) (L = py, pyridine)", "PBE0-D3(BJ)": 2.062}, {"member": "ZnCl2(NCMe) (L = NCMe, acetonitrile)", "PBE0-D3(BJ)": 2.105}, {"member": "ZnCl2(OH2) (L = OH2, aqua)", "PBE0-D3(BJ)": 2.136}, {"member": "ZnCl2(OMe2) (L = OMe2, dimethyl ether)", "PBE0-D3(BJ)": 2.093}, {"member": "ZnCl2(thf) (L = thf, tetrahydrofuran)", "PBE0-D3(BJ)": 2.078}, {"member": "ZnCl2(SMe2) (L = SMe2, dimethyl sulfide)", "PBE0-D3(BJ)": 2.427}]}]}